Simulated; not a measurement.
{"capacitor": "A film of tetragonal (P4mm) PbZr₀.₅Ti₀.₅O₃ (001), 17 cation planes thick, ending in (Zr,Ti)O₂, at the polar bulk's lattice, between Pd(001) electrodes", "model": "It's a periodic stack at 0 K, which starts as one domain with abrupt, coherent interfaces, though the search may move their outermost anions. One slab of the electrode joins the film's top to the next image's bottom, which shorts the capacitor. The cell's area is 31.8 Å², each plane has 2 of the film's cations, and the electrodes are strained onto it. The alloy is one ordered arrangement, with the same composition in every layer, so its gap can differ from a random alloy's. All but three planes at each face of the film move sideways as one, so in its middle the octahedra can't tilt, nor the film polarise in its plane. Each electrode is centred on the fourfold axis of a simple perovskite's cell, and the stack is held to whatever symmetry it has.", "method": "Plane-wave PAW DFT in VASP 6.6.1 at 520 eV, with 3 irreducible k-points, Gaussian smearing of 0.15 eV and no spin. For each face the learned potential PET-MAD proposed structures, from the registries that keep a simple perovskite's fourfold axis, at one orientation of the electrode. The whole stack's atoms and its third cell vector were then relaxed in r²SCAN+rVV10, with PET-MAD proposing the steps. Every other method is a single point on that structure. A barrier is the distance from the Fermi level to the film's band edge, extrapolated to its outermost cations along the straight line of the electrostatic potential at its middle's atoms, whose slope is the field. In a polar (001) fluorite that line is fitted with a tail from each face, which falls to 31% a plane, so its field is the one that the middle would have without the faces' distortions. r²SCAN+rVV10's edges are those of a crystal that repeats the film's middle, on a Γ-centred mesh and without spin–orbit coupling. Each other method's edges are those, moved by its difference from r²SCAN+rVV10 in the bulk. r²SCAN+rVV10, PBEsol, LDA and RPBE, whose gaps are too small, are each self-consistent in the whole stack, as is TASK, whose gap is wider. The values with HSE06's edges keep r²SCAN+rVV10's potential and Fermi level in the stack. HSE06's shift of the bulk's edges is calculated with the PAW file Pb_d, and everything else with Pb_d_GW. The polarisation is the Berry phase of the crystal that repeats the middle, and the displacement field adds the electrons' response to the film's field, by PBEsol's optical permittivity. A layer's offset is null where it lacks a fifth or more of the bulk's anions. A contact is a pair within 1.2 times the sum of its covalent radii, and isn't a bond where anions lie between two metals.", "known_errors": "These ideal interfaces miss our marks against measured ones, which are rough, oxidised and full of defects. Our 52 barriers with HSE06's edges are a mean of 0.6 eV (28%) off, counting three that we couldn't calculate as wholly wrong, and their changes between electrodes 0.47 eV (94%), with 71% of signs right. In GaN the Fermi level always came out too near the valence band, by up to 1.2 eV. In our own tests, HSE06 in the whole stack differed from its edges alone by a mean of 0.15 eV, and by up to 0.7 (25%). An electrode twice as thick moved two stacks' barriers by up to 0.07 eV (3%), and Quantum ESPRESSO matched VASP's PBEsol barriers to a mean of 0.01 eV (under 1%). The barriers' changes on switching also miss our mark. Eight are a mean of 0.7 eV (130%) from measured ones, which is worse than guessing no change. SrRuO₃'s screening length on BaTiO₃ is 2.1 and 3.4 times two measured ones. An electrode twice as thick moved two stacks' changes by 0.05 eV (14 and 10%). Faces of nearly the same energy can have very different barriers, and the search can miss a lower one. Between HfO₂, Hf₀.₅Zr₀.₅O₂ and ZrO₂ on one electrode, beyond the usual shift between those films, 30% of the barriers differed by over 0.25 eV (14% of their mean), and the worst by 2.5 eV, which can reverse the change on switching. So such a difference may come from the face that was found, and not from the film or electrode.", "numerical_checks": "The relaxation took 6 DFT points, and left a largest force of 0.021 eV/Å. A single point with spin ended with moments of up to 0.43 µB, on Pd, and an energy 0.253 eV a cell lower. A finer k-mesh moves PBEsol's barriers by up to 0.022 eV (0.9% of its gap), and the voltage across the film from -1.083 to -1.124 V (by 4%). Spin moves r²SCAN+rVV10's barriers by up to 0.106 eV (3.8% of its gap), and the voltage across the film from -1.181 to -1.297 V (by 10%).", "the_film's_bulk": {"lattice": "stress-free", "atoms_in_its_cell": 10, "that_cell's_r²SCAN+rVV10_edges_A": [5.64, 5.64, 4.257], "angles_deg": [90.0, 90.0, 90.0], "gaps_eV": {"r²SCAN+rVV10": 2.8, "PBEsol": 2.39, "LDA": 2.34, "RPBE": 2.49, "TASK": 3.41, "HSE06": 3.51}, "the_polar_phase's_r²SCAN+rVV10_polarisation_across_the_film_uC_per_cm2": 84.5, "its_PBEsol_optical_permittivity": 6.25}, "the_electrodes": {"crystal": "fcc Pd", "face": "Pd(001)", "r²SCAN+rVV10_bulk_a_b_c_A": [3.899, 3.899, 3.899], "principal_strains_to_fit_the_film_percent": [2.3, 2.3], "atomic_planes": 5, "atoms_in_its_first_plane": {"Pd": 4}}, "on_switching": {"about": "The downward state is the upward one inverted. Each electrode keeps one registry in both polarities, but its bonding can change. The effective screening length is ε₀ times the barrier's change over the displacement field's, and is negative where that bonding outweighs the imperfect screening.", "either_electrode": {"electron_barrier_with_the_polarisation_pointing_away_less_towards_it_eV": {"r²SCAN+rVV10": 1.18, "PBEsol": 1.08, "LDA": 1.09, "RPBE": 1.12, "TASK": 1.38, "the_methods_agree_in_sign": "yes", "PBEsol_on_a_finer_k-mesh": 1.12, "r²SCAN+rVV10_with_spin": 1.3}, "r²SCAN+rVV10_effective_screening_length_A": 0.07}}, "polarised_upwards": {"outcome": "It stays polar, with 91% of the bulk's polarisation across its middle.", "between_the_outermost_cation_planes_A": 33.7, "barriers_at_the_bottom_and_top_eV": {"HSE06's edges on r²SCAN+rVV10's line-up": {"for_electrons": [2.03, 0.85], "for_holes": [1.49, 2.67]}, "r²SCAN+rVV10": {"for_electrons": [1.73, 0.55], "for_holes": [1.09, 2.27]}, "PBEsol": {"for_electrons": [1.46, 0.37], "for_holes": [0.95, 2.03]}, "LDA": {"for_electrons": [1.41, 0.33], "for_holes": [0.94, 2.03]}, "RPBE": {"for_electrons": [1.52, 0.4], "for_holes": [0.99, 2.1]}, "TASK": {"for_electrons": [2.06, 0.68], "for_holes": [1.36, 2.74]}, "PBEsol_on_a_finer_k-mesh": {"for_electrons": [1.47, 0.35], "for_holes": [0.93, 2.06]}, "r²SCAN+rVV10_with_spin": {"for_electrons": [1.84, 0.54], "for_holes": [0.98, 2.28]}}, "upward_field_in_the_film_MV_per_cm": {"r²SCAN+rVV10": -3.5, "PBEsol": -3.2, "LDA": -3.2, "RPBE": -3.3, "TASK": -4.1}, "r²SCAN+rVV10_in_the_middle": {"upward_polarisation_of_its_structure_at_no_field_uC_per_cm2": 76.7, "upward_displacement_field_uC_per_cm2": 74.7, "strain_across_the_film_percent": -0.7}, "r²SCAN+rVV10_cation_planes_from_the_bottom": {"height_A": [0.0, 2.25, 4.19, 6.5, 8.41, 10.73, 12.64, 14.96, 16.87, 19.19, 21.1, 23.41, 25.33, 27.64, 29.55, 31.82, 33.7], "cations'_offset_above_their_layer's_anions_A": [0.3, 0.38, 0.32, 0.43, 0.32, 0.43, 0.32, 0.43, 0.32, 0.43, 0.32, 0.43, 0.32, 0.42, 0.33, 0.37, 0.36], "that_offset_in_the_bulk_A": [0.36, 0.48, 0.36, 0.48, 0.36, 0.48, 0.36, 0.48, 0.36, 0.48, 0.36, 0.48, 0.36, 0.48, 0.36, 0.48, 0.36], "states_at_the_Fermi_level_per_eV_and_cation": [0.046, 0.0052, 0.001, 0.00021, 2.3e-05, 1.4e-05, 1.2e-06, 1.8e-06, 5.3e-07, 6.4e-06, 1.9e-05, 6.7e-05, 0.00025, 0.00082, 0.01, 0.022, 0.11], "cations'_mean_Bader_charge_e": [2.39, 1.41, 2.46, 1.4, 2.46, 1.4, 2.46, 1.4, 2.46, 1.4, 2.46, 1.4, 2.46, 1.4, 2.46, 1.4, 2.26]}, "r²SCAN+rVV10_interfaces": {"bottom": {"outermost_cations_to_the_electrode's_first_plane_A": 2.38, "that_plane's_buckling_A": 0.0, "outermost_non-metals'_heights_beyond_those_cations_A": {"O": [0.3, 0.3, 0.3, 0.3]}, "contacts_from_the_film_to_the_electrode": [{"pair": "O–Pd", "per_nm2": 12.6, "shortest_and_mean_A": [2.08, 2.08]}, {"pair": "Zr–Pd", "per_nm2": 12.6, "shortest_and_mean_A": [3.06, 3.06]}, {"pair": "Ti–Pd", "per_nm2": 12.6, "shortest_and_mean_A": [3.14, 3.14]}], "Bader_charge_of_the_electrode's_nearer_half_e_per_nm2": 1.52, "outermost_non-metals'_mean_Bader_charges_e": {"O": -1.16}, "search": "Of 8 structures relaxed on PET-MAD, no other was distinct and low enough to try in DFT."}, "top": {"outermost_cations_to_the_electrode's_first_plane_A": 2.02, "that_plane's_buckling_A": 0.0, "outermost_non-metals'_heights_beyond_those_cations_A": {"O": [-0.36, -0.36, -0.36, -0.36]}, "contacts_from_the_film_to_the_electrode": [{"pair": "O–Pd", "per_nm2": 12.6, "shortest_and_mean_A": [2.38, 2.38]}, {"pair": "Zr–Pd", "per_nm2": 12.6, "shortest_and_mean_A": [2.84, 2.84]}, {"pair": "Ti–Pd", "per_nm2": 12.6, "shortest_and_mean_A": [2.84, 2.84]}], "Bader_charge_of_the_electrode's_nearer_half_e_per_nm2": -1.83, "outermost_non-metals'_mean_Bader_charges_e": {"O": -1.23}, "search": "Of 8 structures relaxed on PET-MAD, no other was distinct and low enough to try in DFT."}}, "r²SCAN+rVV10_structure": {"formula": "Ti9O52Zr9Pb16Pd20", "cell_A": [[5.64, 0.0, 0.0], [0.0, 5.64, 0.0], [-2.82, 2.82, 45.688]], "only_these_atoms_are_printed": "those from 0.7 Å inside the outermost cations' planes to 3.7 Å outside", "atoms_x_y_z_A": "Pd 4.24 4.22 -2.38; Pd 1.40 4.22 -2.38; Pd 4.24 1.42 -2.38; Pd 1.40 1.42 -2.38; O 1.36 4.18 -0.30; O 1.36 1.46 -0.30; O 4.28 1.46 -0.30; O 4.28 4.18 -0.30; Zr 2.82 0.00 -0.06; Ti 0.00 2.82 0.06; O 1.36 4.18 33.33; O 1.36 1.46 33.33; O 4.28 1.46 33.33; O 4.28 4.18 33.33; Ti 0.00 2.82 33.67; Zr 2.82 0.00 33.72; Pd 1.39 1.43 35.71; Pd 4.25 1.43 35.71; Pd 1.39 4.21 35.71; Pd 4.25 4.21 35.71"}}, "notes_on_the_results": {"doubts": ["In this stack, spin moves r²SCAN+rVV10's barriers by up to 0.106 eV (3.8% of its gap), and the voltage across the film from -1.181 to -1.297 V (by 10%)."]}, "run_times": ["r²SCAN+rVV10 relaxation of the film's bulk crystal in VASP (10 atoms): 1,257 s on 32 vCPUs (AMD EPYC).", "r²SCAN+rVV10, PBEsol, LDA, RPBE, TASK band edges of the film's bulk crystal in VASP (10 atoms): 85 s on 32 vCPUs (Intel Xeon).", "r²SCAN+rVV10, HSE06 band edges of the film's bulk crystal in VASP (10 atoms): 693 s on 32 vCPUs (Intel Xeon).", "r²SCAN+rVV10 Berry phases and PBEsol optical permittivity of the film's bulk crystal in VASP (10 atoms): 936 s on 32 vCPUs (AMD EPYC).", "r²SCAN+rVV10 relaxation of an electrode's bulk crystal in VASP (4 atoms): 240 s on 16 vCPUs (AMD EPYC).", "search for an interface's structure with the learned potential PET-MAD, 2 runs (56 atoms): 29 to 40 s each on 8 vCPUs (AMD EPYC).", "first relaxation of a capacitor with the learned potential PET-MAD (106 atoms): 28 s on 8 vCPUs (AMD EPYC).", "r²SCAN+rVV10 relaxation of a capacitor in VASP, with steps from PET-MAD (106 atoms): 5,711 s on 32 vCPUs (AMD EPYC).", "r²SCAN+rVV10 single point of a capacitor in VASP, with Bader charges by critic2 (106 atoms): 983 s on 32 vCPUs (AMD EPYC).", "PBEsol, LDA, RPBE single points of a capacitor in VASP (106 atoms): 1,310 s on 32 vCPUs (AMD EPYC).", "PBEsol single point of a capacitor in VASP (106 atoms): 922 s on 32 vCPUs (AMD EPYC).", "r²SCAN+rVV10 single point of a capacitor with spin in VASP (106 atoms): 2,566 s on 32 vCPUs (AMD EPYC).", "TASK single point of a capacitor in VASP (106 atoms): 1,109 s on 32 vCPUs (AMD EPYC).", "r²SCAN+rVV10 band edges and Berry phase of a crystal that repeats the film's middle in VASP (10 atoms): 115 s on 32 vCPUs (AMD EPYC)."]}